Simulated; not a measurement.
{"formula": "Sr2CuN2", "space_group": "I4/mmm", "property": "magnetic ground state among collinear orders", "method": {"name": "r²SCAN", "program": "dft", "known_error": "On metals with no moment on V to Ni or in an f shell in our tests, it told rightly whether a magnet has a net moment or is an antiferromagnet in 4 of 7, gave moments to 7 of 18 that have no magnetic order, and made weak magnets' moments several times too large. Its competing phases and elements may have used any of our builds. Put on one zero, their energies agreed within 0.13 meV per atom in nine of ten, but about one magnetic run in fifty ended in another state."}, "notes": ["The moments are spins alone, and a site's is that within a sphere whose radius is about 0.4 of its atom's shortest bond.", "r²SCAN can give a metal moments that are too large, or that the real one lacks, and can choose the wrong order."], "caution": "Some of these results are doubtful; see the notes after them.", "values": {"magnetic_order": "antiferromagnetic", "kind_of_order_is_decided_in_this_method": false, "net_moment_μB_per_formula_unit": 0.0, "site_moments_μB": {"Cu": [0.25, -0.25], "N": [0.27, -0.27]}, "list_of_orders": [{"order": "the ground state's order (spins opposed in none of the Cu–Cu pairs at 3.80 Å and all at 6.86 Å)", "energy_meV_per_magnetic_atom": -2.2}, {"order": "spins opposed in none of the Cu–Cu pairs at 3.80 Å and half at 6.86 Å", "energy_meV_per_magnetic_atom": -0.5}, {"order": "parallel spins", "energy_meV_per_magnetic_atom": 0}, {"order": "spins opposed in all of the Cu–Cu pairs at 3.80 Å and half at 6.86 Å", "energy_meV_per_magnetic_atom": 1.5}]}, "structure": {"cell": {"a": 3.804, "c": 12.627}, "sites": [["Sr", "4e", 0, 0, 0.3478], ["Cu", "2a", 0, 0, 0], ["N", "4e", 0, 0, 0.1418]], "relaxed_in": "r²SCAN", "starting_structure": "a calculated one from the Materials Project"}, "ground_state": {"method": "r²SCAN", "program": "dft", "energy_above_hull_meV_per_atom": 42}, "notes_on_the_results": {"notes": ["By their coarse meshes of k-points, the list's energies can be several meV off.", "The magnetic order is undecided, since the lowest states are too close to rank with confidence. One of them has a net moment of 1.0 μB per formula unit, and the values are for another. Spins are parallel out to 5.38 Å, and opposed in all of the Cu–Cu pairs at 6.86 Å and in none at 7.61 Å. The spins form alternating (001) layers, 6.3 Å apart.", "This is the lowest state found from 11 collinear starts. The list's distances and energies, per Cu, are from rougher runs with fewer k-points, on the structure relaxed from parallel spins. With the full k-points, and relaxed only where that promised a gain, this state lies 2.5 meV per Cu below parallel spins. Relaxing this order promised next to no gain, so its structure is the one to which the parallel start relaxed. The list leaves out further states, from +15.3 up."]}}